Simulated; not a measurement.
{"material": "amorphous Ta₅₅Al₂₅La₁₃Si₇ oxide", "nominal_atomic_percent": {"Al": 8.1, "La": 4.21, "O": 67.59, "Si": 2.27, "Ta": 17.83}, "how_its_cells_were_made": "The learned potential PET-MAD-S 1.6 cooled 6 melts of about 100 atoms (starting temperature 4100 to 4400 K) at 90 to 97 K/ps, with its pressure corrected to DFT's, to 45% of their starting temperature, and then to 300 K in a few ps. VASP, in r²SCAN+rVV10 without spin, then relaxed each glass's atoms and volume at 0 K. Springs kept the hot anions from pairing. So fast a quench leaves more disorder than a real glass has, and the composition may really crystallise or unmix.", "cell": "Number 1 of 6. One cell's values scatter about the glass's.", "atoms_in_the_cell": {"Al": 8, "La": 4, "O": 67, "Si": 2, "Ta": 18}, "structure": {"method": "A learned potential's quench, last relaxed in r²SCAN+rVV10 by our DFT code.", "cubic_cell_side_angstrom": 11.251, "positions_angstrom": {"Al": [[11.07, 0.41, 8.47], [2.42, 5.22, 1.55], [7.29, 4.27, 3.05], [8.9, 8.45, 5.52], [0.53, 1.8, 4.6], [0.58, 8.77, 6.93], [4.87, 6.07, 3.11], [3.61, 1.89, 10.98]], "La": [[3.45, 7.83, 10.72], [6.66, 7.45, 7.95], [4.37, 10.97, 2.61], [8.72, 0.59, 3.32]], "O": [[4.89, 9.01, 1.06], [11.17, 3.44, 2.41], [1.54, 3.25, 4.67], [7.1, 1.73, 10.07], [1.78, 8.48, 0.93], [1.09, 7.09, 7.2], [2.2, 5.65, 11.12], [8.78, 1.23, 0.88], [9.0, 4.77, 3.07], [5.85, 10.96, 7.4], [5.66, 9.26, 9.7], [4.98, 2.38, 0.7], [9.6, 0.83, 7.63], [0.8, 10.43, 7.69], [7.7, 8.97, 1.84], [7.3, 9.07, 6.07], [7.36, 2.84, 7.42], [10.05, 10.09, 1.6], [0.82, 4.65, 9.16], [0.44, 2.0, 8.7], [3.32, 5.41, 8.79], [3.78, 1.64, 3.8], [10.21, 8.77, 6.54], [3.04, 9.37, 9.13], [2.29, 7.01, 4.7], [7.16, 7.51, 11.03], [4.33, 4.56, 3.83], [0.08, 8.41, 3.21], [10.84, 10.95, 10.02], [5.03, 7.35, 4.29], [4.91, 5.87, 10.98], [10.41, 4.6, 0.12], [6.33, 5.52, 2.14], [1.34, 0.75, 5.69], [0.1, 2.09, 0.12], [2.76, 4.74, 6.34], [8.9, 7.25, 4.15], [0.97, 5.96, 2.29], [9.67, 6.91, 1.58], [2.65, 1.0, 0.94], [2.04, 9.35, 5.97], [4.54, 8.21, 6.95], [7.21, 5.4, 9.42], [3.31, 0.1, 7.31], [2.68, 3.18, 10.23], [2.48, 3.54, 1.86], [10.05, 1.82, 4.92], [7.17, 2.6, 2.53], [7.67, 0.95, 5.59], [8.41, 6.7, 6.52], [4.45, 2.89, 6.29], [9.44, 3.96, 6.32], [4.25, 0.66, 9.91], [0.65, 1.0, 3.02], [7.23, 4.66, 4.76], [9.08, 9.72, 4.18], [4.62, 10.15, 5.07], [2.98, 9.13, 3.4], [6.34, 0.02, 0.94], [5.3, 3.51, 8.97], [8.18, 10.06, 10.53], [9.26, 3.32, 9.2], [6.5, 11.05, 3.72], [3.46, 6.52, 2.13], [7.3, 3.85, 0.12], [10.94, 5.62, 5.01], [5.61, 5.61, 7.03]], "Si": [[2.31, 4.69, 9.83], [1.98, 10.89, 6.59]], "Ta": [[4.42, 4.38, 7.54], [1.76, 7.9, 2.64], [6.43, 10.67, 5.63], [9.4, 8.45, 2.66], [10.97, 3.28, 9.87], [6.64, 5.73, 0.06], [6.57, 9.35, 0.32], [8.89, 2.1, 6.52], [7.24, 3.41, 9.21], [1.22, 2.12, 1.65], [8.9, 5.42, 5.22], [10.49, 5.11, 1.88], [9.55, 10.97, 0.05], [4.41, 10.55, 8.71], [6.77, 1.94, 0.72], [3.84, 8.42, 5.26], [1.34, 5.88, 5.84], [3.45, 3.17, 4.69]]}}, "density": {"method": "The volume that VASP's r²SCAN+rVV10 gave after the learned potential's quench.", "known_error": "It was 4% from the measured density (root mean square) in 45 oxide glasses and dense films.", "g_per_cm3": 6.01}, "thermal_conductivity": {"method": "Calculated by the harmonic theory of Allen and Feldman, in r²SCAN+rVV10 without spin, by our plane-wave PAW DFT code. That relaxed the cell's atoms again at its volume, to 0.003 eV/Å, and found its force constants by perturbation theory, at 500 eV and Γ. They were interpolated to 4×4×4 wavevectors, with the long-ranged forces of the Born charges. A mode's diffusivity sums its couplings to the others by the heat flux, and we gave that sum's delta function a Gaussian's standard deviation of 1.1 meV, which is four spacings of the lower half of the modes. The modes have Bose–Einstein statistics, and the structure is frozen at every temperature. Anharmonicity, the long free paths of sound waves, any electrons' heat and a film's interfaces are left out.", "known_error": "It usually reads low, and it failed its check on films. For about 55 bulk oxide glasses at room temperature, it gave a median 0.8 of the measured value, and 0.65 to 1.1 for eight in ten. About a quarter of those were measured as diffusivities, which we multiplied by our own heat capacities. For 19 oxide and nitride films the median was 0.8 too, but that range was 0.5 to 1.6, and it predicted the changes between one laboratory's films no better than assuming none. In–Zn and In–Ga–Zn oxides read 0.45 to 0.75, and no oxide of Hf or Zr could be checked. Other temperatures are nearly unchecked, and the cold values can be much lower still, as Si₃N₄'s was at 100 K.", "cautions": ["Some of these results are doubtful; see the notes after them."], "at_300_k_w_per_m_k": 0.605, "along_x_y_and_z_at_300_k_w_per_m_k": [0.641, 0.614, 0.56], "by_temperature_w_per_m_k": {"100 K": 0.328, "150 K": 0.433, "200 K": 0.508, "250 K": 0.563, "300 K": 0.605, "400 K": 0.66, "500 K": 0.693, "600 K": 0.714}, "notes_on_the_results": {"cautions": ["In this cell, some interpolated modes away from Γ are imaginary, and are left out."]}}, "dielectric_response": {"method": "Perturbation theory in r²SCAN+rVV10 by our DFT code, on a shifted 2×2×2 mesh, with the ions' part from the harmonic modes at Γ. One soft mode can dominate that part in a cell.", "known_error": "These weren't themselves checked against measurements. In 356 oxide cells both constants were a median 2% above those of a method in VASP, whose static constant erred by about 25% against measured oxides. That one was 1.6 to 1.8 times too high for five of nine films with much La or Zr, and only 0.4 to 0.6 of the four highest measured constants, those of Nb₂O₅, SrTa₂O₆, LaLuO₃ and a bismuth borate.", "electronic_dielectric_constant": 3.55, "static_dielectric_constant": 13.7, "mean_born_charges_e": {"Al": 3.01, "La": 4.3, "O": -2.19, "Si": 3.4, "Ta": 5.5}}, "run_times": ["r²SCAN+rVV10 relaxation, perturbation theory with a field and Allen–Feldman sums in our DFT code (99 atoms): 656 s on 16 vCPUs (AMD EPYC)."]}